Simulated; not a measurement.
{"material": "amorphous SiO₂/largely crystalline HfO₂ with an oxide layer of 75% Ag and 25% Sr", "family": "dipole layers between amorphous silica and largely crystalline hafnia", "design": {"dopant": "Ag", "codopant": "Sr", "share": 25}, "added_cations_1e14_per_cm2": {"Ag": 5.44, "Sr": 1.81}, "method": "Learned potentials made this structure. NEP89 quenched the two films, and PET-MAD relaxed them, and then, with every mass set to 25 u, melted the middle of the stack at 5000 K, held it at 3200 K for 4.5 ps, cooled it to 1400 K in 9 ps and then to 100 K, and relaxed it. r²SCAN at 500 eV (PAW, Γ point, dipole correction) then relaxed it for up to 12 steps, towards 0.12 eV/Å. Atoms tagged 0 stayed where the potentials put them, and those tagged 2 moved as one body. The undoped stacks' and crystalline oxides' values were calculated beforehand in the DFT code, with the same PAW files. A threshold shift is the vacuum step of a blank, which is the same stack with a layer of HfO₂, less this stack's.", "check_against_measurements": "This method missed its check: for six elements, differences between mean shifts were 0.32 V off, where 0.25 was allowed and predicting no change gives 0.44. That supports a large change's direction, and not its size. The other quantities are unchecked. No measured shift was compared for Ag. Measured with Sr alone, in other stacks: the most negative of five caps of unknown dose (Kirsch et al., Applied Physics Letters, 2008), whose shifts were 0.25 to 0.6 V in size (Sivasubramani et al., VLSI Symposium 2007).", "limits": "There is no silicon channel, gate metal or fixed charge, and the layer was put at the interface by hand. The potentials have no explicit long-range electrostatics. PET-MAD's energies favour large dipoles more than r²SCAN's do, so it probably exaggerates differences between layers. The slab's free faces can set its gap. The melt's height is fixed by an assumed volume for each oxide, which the added thickness mostly repeats.", "note": "This is one small glass. Its step scatters from glass to glass by 0.6 to 1.2 V, depending on the layer, so only the mean of many is a prediction. A state's shares are as the DFT code divides it among the atoms, and another division would give other shares.", "zero_of_the_shifts": "The blank only adds HfO₂ to HfO₂, which should shift nothing, yet its vacuum step lies 0.26 ± 0.05 V from that of the stack with no layer, for an unknown cause. So the zero of these shifts is unsure by about that much, and those from the blank were mostly more negative than the measured ones.", "threshold_shift_of_all_cells_V": {"mean": -1.051, "standard_error": 0.075, "cells": 123, "mean_from_the_stack_with_no_layer": -0.787}, "r2SCAN": {"vacuum_step_hafnia_less_silica_eV": -0.412, "slab_gap_eV": 2.645, "highest_filled_state_shares": {"O": 0.44, "Si": 0.02, "Hf": 0.03, "Sr": 0.0, "Ag": 0.52}, "lowest_empty_state_shares": {"O": 0.43, "Si": 0.03, "Hf": 0.04, "Sr": 0.02, "Ag": 0.48}, "threshold_shift_V": -0.984, "largest_force_left_eV_per_angstrom": 0.061, "dopants": {"Ag": {"effective_coordination_number": 2.55, "oxygen_bond_angstrom": 2.191, "share_of_its_oxygens_on_Si": 0.5, "share_of_its_oxygens_on_Hf": 0.5}, "Sr": {"effective_coordination_number": 4.94, "oxygen_bond_angstrom": 2.482, "share_of_its_oxygens_on_Si": 0.36, "share_of_its_oxygens_on_Hf": 0.73}}, "Si_O_Si_bridges": 44, "oxygens_on_one_Si": 8, "O_O_bonds": 0}, "structure_from_the_learned_potentials": {"cell_angstrom": [10.5, 10.5, 29.0], "elements": "O O Si O Si O O O O O Si Si O O O O O O O Si O O Si O O O O O Si O O O O Si O Si O Si O O Si O O O Si O O O Si O Si Si Si Si Si O O O O O O O O O Si Si Si Si O Si O Si O O O Hf O O O O O O O Hf Hf O O O O O Hf Hf O O O O O O Hf Hf O O Hf O Hf O O Hf Hf O Hf Hf O O Hf O Hf O O Hf O O O O O O Hf O Hf O O Hf O O O Hf O Hf Hf O O Hf Hf O O Sr Ag Ag O O O Sr Ag Ag Ag O Ag", "tags": "1110110010000111110001001100101010111010100110110100000000110000011111112122121211122221112122111121111112211221122212222121222211221112112221121111111111111", "positions_angstrom": [[2.42, 3.595, 12.072], [10.246, 4.638, 9.697], [1.244, 0.688, 9.418], [2.556, 7.418, 8.852], [1.561, 2.19, 12.106], [0.303, 7.217, 15.949], [2.048, 0.667, 8.025], [3.734, 3.728, 6.091], [1.307, 9.639, 9.953], [0.396, 8.59, 7.807], [4.088, 7.032, 8.502], [5.14, 9.681, 6.972], [4.251, 5.845, 7.414], [5.935, 2.07, 14.44], [6.214, 10.469, 12.794], [8.08, 3.879, 12.52], [0.185, 7.293, 10.018], [1.855, 5.232, 17.816], [7.866, 5.01, 7.702], [4.957, 4.532, 6.776], [5.914, 10.472, 8.174], [8.332, 10.416, 9.209], [1.022, 4.642, 8.665], [4.654, 8.32, 7.712], [8.447, 1.86, 10.909], [6.551, 9.099, 10.469], [7.579, 8.41, 8.003], [7.849, 2.363, 8.442], [2.563, 4.508, 16.473], [9.134, 9.117, 5.93], [3.793, 5.553, 16.279], [1.551, 3.405, 7.753], [7.108, 4.262, 10.067], [1.189, 8.236, 9.155], [7.75, 8.334, 12.832], [10.175, 5.945, 10.71], [5.128, 8.035, 12.237], [7.139, 3.821, 8.522], [3.47, 5.99, 11.896], [9.204, 5.132, 5.559], [2.284, 5.028, 11.39], [6.347, 9.361, 5.897], [3.873, 10.435, 6.299], [2.229, 4.945, 9.751], [6.491, 8.996, 12.118], [7.524, 7.031, 5.816], [6.122, 5.642, 12.004], [1.84, 1.574, 10.62], [2.306, 0.413, 6.441], [2.021, 1.269, 13.306], [7.704, 5.474, 6.154], [7.001, 9.549, 8.997], [0.225, 5.644, 5.947], [2.143, 3.384, 6.211], [7.676, 8.526, 6.378], [5.615, 3.677, 7.993], [6.231, 4.824, 5.747], [2.024, 1.841, 5.708], [4.912, 6.71, 9.857], [10.33, 1.407, 9.075], [0.423, 7.21, 5.491], [0.58, 5.734, 7.541], [1.295, 9.807, 5.776], [1.266, 4.502, 5.382], [0.193, 8.676, 6.216], [4.913, 6.624, 11.487], [7.483, 4.955, 11.456], [8.756, 1.426, 9.399], [8.682, 6.048, 11.266], [8.877, 2.455, 12.329], [8.371, 1.475, 13.492], [6.918, 0.86, 14.009], [9.173, 6.823, 21.783], [0.472, 5.358, 19.986], [7.424, 9.575, 23.557], [5.676, 8.286, 23.177], [9.043, 7.923, 17.791], [2.178, 4.303, 21.593], [2.297, 7.853, 17.88], [3.927, 1.893, 23.616], [0.82, 5.671, 11.892], [5.794, 2.662, 17.852], [2.242, 0.407, 18.084], [9.18, 3.044, 23.181], [0.425, 0.459, 22.082], [5.681, 4.294, 21.596], [0.429, 1.893, 23.61], [7.371, 0.171, 19.976], [0.273, 0.686, 16.16], [9.298, 5.381, 18.011], [9.174, 8.287, 23.175], [9.118, 9.183, 19.488], [3.921, 9.577, 23.551], [7.425, 7.135, 23.604], [7.374, 10.46, 15.259], [9.038, 2.574, 17.88], [3.839, 5.481, 19.832], [3.969, 0.216, 19.957], [7.425, 5.704, 22.077], [7.392, 1.421, 18.375], [7.355, 8.104, 19.648], [0.631, 2.871, 19.245], [5.656, 9.258, 19.488], [3.055, 3.071, 17.118], [2.19, 9.315, 19.422], [3.922, 7.137, 23.603], [3.925, 4.332, 23.549], [2.145, 4.125, 19.552], [0.179, 1.206, 18.021], [0.421, 9.578, 23.547], [3.924, 5.706, 22.077], [7.47, 6.566, 18.105], [7.497, 5.388, 19.88], [7.429, 1.891, 23.618], [3.926, 0.459, 22.089], [0.427, 4.334, 23.544], [3.977, 6.702, 18.147], [5.679, 9.545, 21.598], [2.176, 6.825, 21.779], [5.68, 3.041, 23.183], [2.178, 1.573, 21.795], [5.619, 0.174, 17.984], [5.675, 6.819, 21.786], [0.416, 8.171, 19.499], [2.173, 9.549, 21.593], [9.178, 4.298, 21.594], [2.178, 3.045, 23.179], [5.678, 1.57, 21.802], [3.989, 1.478, 18.272], [8.956, 0.023, 17.976], [9.176, 1.573, 21.797], [7.427, 0.456, 22.09], [0.33, 0.143, 19.864], [7.503, 5.878, 16.106], [3.893, 2.91, 19.678], [2.174, 8.289, 23.172], [3.955, 8.184, 19.692], [5.738, 4.007, 19.51], [0.424, 5.708, 22.071], [7.43, 4.331, 23.552], [9.169, 9.548, 21.596], [9.27, 4.01, 19.452], [0.378, 6.852, 17.868], [0.426, 7.138, 23.599], [10.484, 2.638, 12.331], [5.813, 4.155, 15.803], [7.557, 7.047, 14.424], [6.171, 8.949, 16.05], [1.537, 4.41, 15.248], [5.725, 5.343, 18.059], [7.446, 2.867, 19.803], [9.513, 9.346, 15.559], [0.666, 6.382, 14.044], [3.97, 1.623, 13.898], [0.867, 2.395, 15.177], [5.628, 7.837, 17.773], [9.576, 4.767, 15.705]]}, "structure_after_r2SCAN": {"cell_angstrom": [10.5, 10.5, 29.0], "elements": "O O Si O Si O O O O O Si Si O O O O O O O Si O O Si O O O O O Si O O O O Si O Si O Si O O Si O O O Si O O O Si O Si Si Si Si Si O O O O O O O O O Si Si Si Si O Si O Si O O O Hf O O O O O O O Hf Hf O O O O O Hf Hf O O O O O O Hf Hf O O Hf O Hf O O Hf Hf O Hf Hf O O Hf O Hf O O Hf O O O O O O Hf O Hf O O Hf O O O Hf O Hf Hf O O Hf Hf O O Sr Ag Ag O O O Sr Ag Ag Ag O Ag", "tags": "1110110010000111110001001100101010111010100110110100000000110000011111112122121211122221112122111121111112211221122212222121222211221112112221121111111111111", "positions_angstrom": [[2.398, 3.56, 12.076], [10.227, 4.625, 9.666], [1.239, 0.69, 9.415], [2.556, 7.418, 8.852], [1.523, 2.164, 12.09], [-0.173, 6.909, 15.75], [2.048, 0.667, 8.025], [3.734, 3.728, 6.091], [1.301, 9.641, 9.948], [0.396, 8.59, 7.807], [4.088, 7.032, 8.502], [5.14, 9.681, 6.972], [4.251, 5.845, 7.414], [5.828, 2.144, 14.129], [6.164, 10.455, 12.728], [8.083, 3.861, 12.512], [0.182, 7.285, 10.004], [1.267, 4.858, 17.498], [7.866, 5.01, 7.702], [4.957, 4.532, 6.776], [5.914, 10.472, 8.174], [8.332, 10.409, 9.202], [1.022, 4.642, 8.665], [4.654, 8.32, 7.712], [8.383, 1.83, 10.904], [6.556, 9.059, 10.457], [7.579, 8.41, 8.003], [7.849, 2.363, 8.442], [2.082, 4.194, 16.219], [9.134, 9.117, 5.93], [3.292, 5.267, 16.058], [1.551, 3.405, 7.753], [7.108, 4.258, 10.062], [1.189, 8.236, 9.155], [7.694, 8.357, 12.898], [10.162, 5.931, 10.676], [5.105, 8.008, 12.219], [7.139, 3.821, 8.522], [3.469, 5.943, 11.888], [9.204, 5.132, 5.559], [2.273, 4.987, 11.384], [6.347, 9.361, 5.897], [3.873, 10.435, 6.299], [2.23, 4.928, 9.744], [6.456, 8.981, 12.1], [7.524, 7.031, 5.816], [6.118, 5.623, 11.989], [1.845, 1.59, 10.593], [2.306, 0.413, 6.441], [1.922, 1.184, 13.26], [7.704, 5.474, 6.154], [7.001, 9.549, 8.997], [0.225, 5.644, 5.947], [2.143, 3.384, 6.211], [7.676, 8.526, 6.378], [5.615, 3.677, 7.993], [6.231, 4.824, 5.747], [2.024, 1.841, 5.708], [4.911, 6.694, 9.849], [10.319, 1.404, 9.079], [0.423, 7.21, 5.491], [0.58, 5.734, 7.541], [1.295, 9.807, 5.776], [1.266, 4.502, 5.382], [0.193, 8.676, 6.216], [4.898, 6.593, 11.473], [7.486, 4.936, 11.452], [8.745, 1.42, 9.401], [8.672, 6.041, 11.245], [8.834, 2.409, 12.323], [8.309, 1.417, 13.477], [6.802, 0.883, 13.951], [8.711, 6.421, 21.474], [0.01, 4.992, 19.673], [6.961, 9.174, 23.247], [5.214, 7.885, 22.868], [8.569, 7.573, 17.543], [1.716, 3.901, 21.284], [1.83, 7.482, 17.639], [3.465, 1.491, 23.306], [0.804, 5.624, 11.838], [5.304, 2.315, 17.517], [1.795, 0.045, 17.795], [8.718, 2.642, 22.872], [-0.037, 0.057, 21.773], [5.219, 3.893, 21.287], [-0.033, 1.491, 23.301], [6.914, -0.189, 19.621], [-0.12, 0.356, 15.869], [8.81, 5.02, 17.718], [8.712, 7.886, 22.866], [8.649, 8.839, 19.2], [3.458, 9.175, 23.242], [6.962, 6.734, 23.294], [7.025, 10.568, 15.326], [8.602, 2.218, 17.549], [3.347, 5.105, 19.514], [3.519, -0.162, 19.654], [6.963, 5.302, 21.768], [6.947, 1.046, 17.956], [6.883, 7.732, 19.392], [0.158, 2.498, 18.985], [5.212, 8.913, 19.182], [2.544, 2.797, 16.98], [1.731, 8.949, 19.135], [3.46, 6.736, 23.294], [3.463, 3.931, 23.24], [1.696, 3.742, 19.216], [-0.254, 0.86, 17.741], [-0.041, 9.176, 23.238], [3.462, 5.304, 21.768], [7.011, 6.231, 17.868], [7.042, 4.995, 19.598], [6.967, 1.489, 23.309], [3.464, 0.057, 21.78], [-0.035, 3.932, 23.235], [3.555, 6.391, 17.894], [5.217, 9.144, 21.289], [1.714, 6.424, 21.47], [5.218, 2.639, 22.874], [1.716, 1.171, 21.486], [5.137, -0.184, 17.658], [5.213, 6.418, 21.477], [-0.052, 7.82, 19.251], [1.711, 9.147, 21.284], [8.715, 3.896, 21.284], [1.716, 2.643, 22.87], [5.216, 1.168, 21.492], [3.531, 1.119, 18.005], [8.554, -0.336, 17.677], [8.714, 1.172, 21.488], [6.965, 0.054, 21.781], [-0.108, -0.222, 19.575], [7.016, 5.627, 15.858], [3.453, 2.52, 19.435], [1.712, 7.888, 22.863], [3.52, 7.823, 19.419], [5.284, 3.614, 19.207], [-0.038, 5.306, 21.762], [6.968, 3.93, 23.242], [8.707, 9.147, 21.287], [8.806, 3.628, 19.14], [-0.102, 6.491, 17.666], [-0.036, 6.736, 23.29], [10.437, 2.591, 12.268], [5.329, 3.986, 15.566], [7.245, 6.858, 14.271], [5.767, 8.81, 15.737], [1.205, 4.056, 14.892], [5.263, 5.018, 17.809], [6.984, 2.474, 19.429], [9.087, 9.044, 15.298], [0.394, 6.149, 13.935], [3.886, 1.495, 13.762], [0.388, 2.136, 15.041], [5.194, 7.533, 17.458], [9.103, 4.452, 15.398]]}, "run_times": ["melt and quench of 2 cells with the learned potential PET-MAD, 64 runs (157 atoms): 2,708 to 5,599 s each on 4 vCPUs (AMD EPYC, Intel Xeon).", "r²SCAN relaxation, 125 runs (157 atoms): 108 to 845 s each on 16 vCPUs (AMD EPYC, Intel Xeon).", "HSE06 single point, 4 runs (157 atoms): 424 to 968 s each on 16 vCPUs (AMD EPYC, Intel Xeon)."]}